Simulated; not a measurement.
{"material": "amorphous SiO₂/largely crystalline HfO₂ with an oxide layer of 50% In and 50% Nb, at 10.9×10¹⁴ cations/cm²", "family": "thinner and thicker dipole layers between amorphous silica and largely crystalline hafnia", "design": {"dopant": "Nb", "codopant": "In", "share": 50, "cations": 12}, "added_cations_1e14_per_cm2": {"In": 5.44, "Nb": 5.44}, "method": "Learned potentials made this structure. NEP89 quenched the two films, and PET-MAD relaxed them, and then, with every mass set to 25 u, melted the middle of the stack at 5000 K, held it at 3200 K for 4.5 ps, cooled it to 1400 K in 9 ps and then to 100 K, and relaxed it. r²SCAN at 500 eV (PAW, Γ point, dipole correction) then relaxed it for up to 12 steps, towards 0.12 eV/Å. Atoms tagged 0 stayed where the potentials put them, and those tagged 2 moved as one body. The undoped stacks' and crystalline oxides' values were calculated beforehand in the DFT code, with the same PAW files. A threshold shift is the vacuum step of a blank, which is the same stack with a layer of HfO₂, less this stack's. The blank's layer has as many cations as this one. What HSE06 adds to the blank is taken from a blank with eight. No cell was tested for whether bonds still join the silica to the hafnia.", "check_against_measurements": "At this dose the method failed its check. With La, Al and Y, mean shifts from the blank were 0.37 V off, where predicting no shift gives 0.29, though the three came out in the measured order. From the stack with no layer, which wasn't the check's zero, they were 0.20 V off. The measured values were interpolated or scaled from other doses, and the other elements and quantities are unchecked at this one. No measured shift was compared for In. No measured shift was compared for Nb.", "limits": "There is no silicon channel, gate metal or fixed charge, and the layer was put at the interface by hand. The potentials have no explicit long-range electrostatics. PET-MAD's energies favour large dipoles more than r²SCAN's do, so it probably exaggerates differences between layers. The slab's free faces can set its gap. The melt's height is fixed by an assumed volume for each oxide, which the added thickness mostly repeats.", "note": "This is one small glass. Its step scatters from glass to glass by 0.6 to 1.2 V, depending on the layer, so only the mean of many is a prediction. A state's shares are as the DFT code divides it among the atoms, and another division would give other shares.", "zero_of_the_shifts": "The blank only adds HfO₂ to HfO₂, which should shift nothing, yet its vacuum step lies 0.41 ± 0.05 V from that of the stack with no layer, for an unknown cause. So the zero of these shifts is unsure by about that much, and those from the blank were mostly more negative than the measured ones. This layer's mean shift is negative from the blank and positive from the stack with no layer, so the calculation doesn't show which way it moves a threshold.", "threshold_shift_of_all_cells_V": {"mean": -0.185, "standard_error": 0.071, "cells": 127, "mean_from_the_stack_with_no_layer": 0.226}, "r2SCAN": {"vacuum_step_hafnia_less_silica_eV": -2.962, "slab_gap_eV": 2.307, "highest_filled_state_shares": {"O": 0.95, "Si": 0.03, "Hf": 0.0, "Nb": 0.0, "In": 0.01}, "lowest_empty_state_shares": {"O": 0.32, "Si": 0.0, "Hf": 0.05, "Nb": 0.57, "In": 0.05}, "threshold_shift_V": 1.563, "largest_force_left_eV_per_angstrom": 0.217, "dopants": {"In": {"effective_coordination_number": 4.81, "oxygen_bond_angstrom": 2.129, "share_of_its_oxygens_on_Si": 0.42, "share_of_its_oxygens_on_Hf": 0.46}, "Nb": {"effective_coordination_number": 5.01, "oxygen_bond_angstrom": 1.957, "share_of_its_oxygens_on_Si": 0.2, "share_of_its_oxygens_on_Hf": 0.67}}, "Si_O_Si_bridges": 42, "oxygens_on_one_Si": 13, "O_O_bonds": 0}, "structure_from_the_learned_potentials": {"cell_angstrom": [10.5, 10.5, 31.0], "elements": "O Si O O O Si Si Si Si O O Si O O Si O O Si O O O Si O O O O O Si Si Si O O O O O Si O Si O Si O O O Si Si O O O Si Si O O Si O Si O O O O O O Si O O Si O O O O O O Si Hf O O Hf O Hf O Hf O O Hf O Hf O O O O O Hf Hf Hf O O Hf O O O Hf O Hf O Hf O O O O Hf Hf Hf Hf O Hf O O O Hf O O O O O Hf O Hf O O O O Hf O O O O Hf O O O O O Hf O O O Nb In O Nb O O O O O O In O O O O O Nb In O In O In Nb O O In Nb O O O Nb O O O O", "tags": "000101101000011110101101111000110100010111000001100111101000011001010111222211211122221111112221221122221111221112222112212122111112211121222211111111111111111111111111111111111111", "positions_angstrom": [[9.705, 2.914, 5.382], [5.353, 4.503, 6.793], [2.316, 9.972, 5.907], [5.1, 4.176, 11.051], [0.91, 6.389, 7.723], [8.059, 9.885, 13.496], [5.278, 10.478, 11.856], [0.956, 6.766, 6.124], [10.161, 4.516, 12.836], [6.154, 0.969, 7.989], [7.594, 1.298, 5.82], [10.492, 2.656, 8.533], [0.578, 3.699, 7.437], [7.701, 8.898, 10.026], [4.371, 2.658, 11.004], [1.561, 7.216, 10.134], [1.986, 10.244, 10.723], [9.18, 1.547, 6.159], [9.425, 6.511, 21.028], [6.654, 5.392, 6.414], [0.89, 4.648, 11.779], [2.378, 9.71, 12.252], [1.204, 1.643, 8.911], [0.298, 3.95, 14.282], [8.984, 9.35, 12.228], [5.393, 10.215, 10.254], [7.137, 3.352, 10.539], [7.882, 5.614, 7.419], [3.874, 9.891, 6.444], [2.011, 6.292, 8.909], [9.427, 7.831, 17.947], [6.534, 6.208, 10.198], [5.508, 2.968, 6.276], [3.278, 5.698, 11.948], [10.183, 0.298, 5.809], [0.75, 9.684, 6.372], [4.953, 0.424, 5.741], [7.784, 7.252, 9.706], [9.308, 1.839, 7.758], [2.359, 4.58, 11.148], [10.075, 10.153, 10.052], [2.884, 3.076, 11.468], [0.666, 5.363, 5.3], [6.073, 1.426, 6.423], [3.725, 6.947, 6.606], [9.153, 5.271, 6.575], [5.13, 4.514, 8.414], [2.284, 4.803, 9.548], [8.558, 2.719, 10.908], [10.303, 4.247, 6.116], [4.221, 5.457, 6.149], [9.794, 3.086, 9.911], [0.986, 0.061, 9.396], [8.213, 1.089, 10.965], [6.368, 4.596, 9.649], [3.804, 10.355, 8.008], [9.1, 3.391, 12.316], [2.442, 7.147, 5.67], [4.506, 8.368, 6.369], [0.769, 9.697, 8.006], [0.193, 8.203, 5.907], [8.654, 10.022, 10.749], [6.554, 10.086, 12.77], [7.91, 7.113, 8.07], [4.909, 0.551, 8.958], [1.67, 8.248, 12.641], [7.689, 4.542, 8.64], [4.34, 1.964, 9.554], [3.37, 6.848, 8.202], [4.961, 1.574, 12.068], [9.106, 6.69, 10.35], [7.154, 3.883, 15.36], [0.757, 6.549, 25.261], [0.748, 2.547, 23.693], [0.756, 5.072, 23.877], [4.254, 1.295, 25.273], [9.43, 3.551, 21.977], [9.154, 4.808, 19.899], [2.506, 5.398, 25.693], [2.018, 0.032, 20.646], [4.13, 0.662, 20.436], [0.402, 2.532, 16.657], [6.004, 3.958, 24.167], [6.006, 0.147, 25.7], [0.753, 1.292, 25.273], [7.752, 10.326, 23.879], [5.87, 3.382, 21.959], [5.969, 8.911, 22.024], [5.693, 7.006, 13.16], [0.719, 8.88, 19.991], [3.987, 2.576, 21.455], [5.58, 1.226, 16.787], [7.755, 6.548, 25.264], [4.251, 7.796, 23.686], [0.754, 10.327, 23.872], [7.813, 7.784, 21.527], [2.503, 2.589, 25.647], [7.75, 2.548, 23.687], [3.488, 1.271, 16.607], [7.87, 9.39, 17.866], [6.007, 7.838, 25.641], [7.754, 1.297, 25.271], [4.256, 10.323, 23.884], [2.504, 3.957, 24.171], [6.789, 0.768, 21.064], [4.466, 8.406, 20.067], [7.01, 7.83, 16.919], [7.585, 0.666, 16.921], [6.004, 9.21, 24.169], [9.504, 9.213, 24.157], [2.74, 6.652, 16.732], [0.864, 2.809, 21.573], [6.321, 6.414, 21.583], [4.255, 6.543, 25.268], [2.498, 7.841, 25.638], [9.497, 2.593, 25.649], [7.75, 7.798, 23.678], [0.703, 7.667, 21.596], [7.518, 8.902, 19.825], [9.506, 5.403, 25.691], [4.254, 5.072, 23.878], [5.885, 10.254, 18.392], [9.505, 7.844, 25.628], [4.515, 7.153, 21.576], [4.251, 2.544, 23.688], [2.503, 9.209, 24.163], [2.441, 1.424, 22.054], [9.873, 10.195, 17.425], [0.623, 4.379, 20.18], [1.914, 4.525, 17.453], [2.379, 5.174, 19.569], [9.506, 0.149, 25.689], [6.005, 5.397, 25.692], [9.521, 8.842, 22.112], [1.845, 0.088, 18.539], [7.574, 2.469, 21.571], [2.5, 0.146, 25.692], [1.848, 6.931, 18.491], [7.754, 5.076, 23.876], [0.757, 7.798, 23.675], [6.002, 2.589, 25.642], [9.503, 3.96, 24.172], [4.468, 5.212, 19.955], [2.281, 9.053, 22.027], [7.905, 3.308, 19.847], [0.743, 9.071, 18.062], [2.63, 6.653, 13.651], [4.023, 9.534, 12.329], [5.626, 9.96, 20.244], [0.379, 1.201, 20.607], [9.799, 6.06, 13.048], [2.408, 6.509, 21.176], [2.608, 3.936, 22.051], [2.087, 0.101, 13.595], [5.177, 10.138, 15.543], [5.876, 8.249, 14.891], [8.765, 0.694, 14.085], [7.827, 8.768, 14.624], [6.88, 5.035, 16.547], [1.512, 5.945, 15.359], [2.79, 2.98, 19.69], [0.197, 4.465, 16.078], [2.16, 2.267, 17.798], [6.172, 2.627, 15.564], [9.257, 1.393, 15.901], [3.749, 7.77, 15.158], [3.096, 10.065, 15.297], [5.671, 4.865, 18.431], [8.694, 3.427, 15.685], [4.146, 5.045, 14.248], [0.066, 7.276, 11.537], [8.363, 6.374, 17.175], [7.403, 5.772, 18.935], [4.453, 5.836, 17.408], [6.819, 4.5, 13.883], [5.321, 5.253, 12.918], [1.86, 8.692, 16.58], [5.443, 3.086, 18.165], [9.378, 5.943, 15.717], [9.668, 4.973, 17.941]]}, "structure_after_r2SCAN": {"cell_angstrom": [10.5, 10.5, 31.0], "elements": "O Si O O O Si Si Si Si O O Si O O Si O O Si O O O Si O O O O O Si Si Si O O O O O Si O Si O Si O O O Si Si O O O Si Si O O Si O Si O O O O O O Si O O Si O O O O O O Si Hf O O Hf O Hf O Hf O O Hf O Hf O O O O O Hf Hf Hf O O Hf O O O Hf O Hf O Hf O O O O Hf Hf Hf Hf O Hf O O O Hf O O O O O Hf O Hf O O O O Hf O O O O Hf O O O O O Hf O O O Nb In O Nb O O O O O O In O O O O O Nb In O In O In Nb O O In Nb O O O Nb O O O O", "tags": "000101101000011110101101111000110100010111000001100111101000011001010111222211211122221111112221221122221111221112222112212122111112211121222211111111111111111111111111111111111111", "positions_angstrom": [[9.705, 2.914, 5.382], [5.353, 4.503, 6.793], [2.316, 9.972, 5.907], [5.027, 4.321, 10.992], [0.91, 6.389, 7.723], [7.828, 9.906, 13.495], [5.143, 10.557, 11.83], [0.956, 6.766, 6.124], [10.106, 4.478, 12.686], [6.154, 0.969, 7.989], [7.594, 1.298, 5.82], [10.492, 2.656, 8.533], [0.578, 3.699, 7.437], [7.678, 8.946, 9.962], [4.476, 2.734, 10.936], [1.572, 7.286, 10.067], [2.032, 10.275, 10.566], [9.18, 1.547, 6.159], [8.343, 6.631, 20.758], [6.654, 5.392, 6.414], [0.803, 4.021, 11.745], [2.212, 9.861, 12.138], [1.204, 1.643, 8.911], [-0.15, 3.998, 14.256], [8.794, 9.373, 12.251], [5.306, 10.188, 10.261], [6.95, 3.256, 10.394], [7.882, 5.614, 7.419], [3.874, 9.891, 6.444], [2.011, 6.292, 8.909], [8.508, 7.963, 17.713], [6.434, 6.268, 10.106], [5.508, 2.968, 6.276], [2.902, 5.634, 11.884], [10.183, 0.298, 5.809], [0.75, 9.684, 6.372], [4.953, 0.424, 5.741], [7.692, 7.288, 9.684], [9.308, 1.839, 7.758], [2.204, 4.381, 11.083], [10.099, 10.045, 10.158], [2.964, 3.002, 11.404], [0.666, 5.363, 5.3], [6.073, 1.426, 6.423], [3.725, 6.947, 6.606], [9.153, 5.271, 6.575], [5.13, 4.514, 8.414], [2.126, 4.769, 9.52], [8.423, 2.772, 10.814], [10.303, 4.247, 6.116], [4.221, 5.457, 6.149], [9.706, 3.088, 9.867], [0.959, 0.066, 9.362], [8.196, 1.122, 10.93], [6.313, 4.638, 9.612], [3.804, 10.355, 8.008], [8.814, 3.637, 12.173], [2.442, 7.147, 5.67], [4.506, 8.368, 6.369], [0.769, 9.697, 8.006], [0.193, 8.203, 5.907], [8.59, 10.057, 10.749], [6.349, 10.031, 12.749], [7.91, 7.113, 8.07], [4.909, 0.551, 8.958], [1.487, 8.419, 12.506], [7.689, 4.542, 8.64], [4.384, 1.989, 9.516], [3.37, 6.848, 8.202], [5.067, 1.667, 12.014], [8.908, 6.688, 10.523], [6.507, 4.019, 15.131], [-0.416, 6.651, 24.927], [-0.424, 2.648, 23.358], [-0.416, 5.174, 23.543], [3.082, 1.397, 24.939], [8.266, 3.65, 21.597], [8.074, 4.982, 19.614], [1.334, 5.5, 25.359], [0.9, 0.138, 20.347], [3.031, 0.73, 20.186], [-0.431, 2.657, 16.611], [4.832, 4.06, 23.833], [4.834, 0.248, 25.365], [-0.42, 1.394, 24.938], [6.58, 10.427, 23.544], [4.701, 3.515, 21.681], [4.847, 9.054, 21.676], [5.291, 7.265, 12.952], [-0.34, 8.998, 19.685], [2.865, 2.619, 21.187], [4.8, 1.468, 16.513], [6.582, 6.65, 24.929], [3.079, 7.897, 23.351], [-0.418, 10.429, 23.537], [6.691, 7.908, 21.187], [1.331, 2.69, 25.313], [6.577, 2.65, 23.353], [2.719, 1.379, 16.375], [6.971, 9.504, 17.578], [4.835, 7.94, 25.306], [6.581, 1.398, 24.937], [3.083, 10.425, 23.55], [1.332, 4.058, 23.837], [5.682, 0.965, 20.651], [3.412, 8.493, 19.665], [6.107, 7.959, 16.624], [6.771, 0.9, 16.867], [4.832, 9.312, 23.834], [8.331, 9.314, 23.823], [2.118, 7.043, 16.531], [-0.268, 2.908, 21.239], [5.208, 6.537, 21.27], [3.083, 6.644, 24.934], [1.326, 7.943, 25.304], [8.324, 2.694, 25.315], [6.578, 7.9, 23.344], [-0.405, 7.782, 21.27], [6.452, 9.039, 19.509], [8.333, 5.505, 25.357], [3.081, 5.174, 23.544], [4.873, 10.388, 18.05], [8.332, 7.945, 25.294], [3.395, 7.265, 21.201], [3.079, 2.646, 23.354], [1.331, 9.311, 23.829], [1.275, 1.519, 21.77], [8.998, 10.258, 17.13], [-0.451, 4.492, 19.904], [1.01, 4.54, 17.357], [1.346, 5.238, 19.301], [8.333, 0.25, 25.355], [4.832, 5.498, 25.357], [8.375, 8.972, 21.78], [0.932, 0.161, 18.29], [6.4, 2.658, 21.217], [1.328, 0.248, 25.358], [0.927, 7.111, 18.167], [6.582, 5.177, 23.542], [-0.416, 7.899, 23.34], [4.829, 2.691, 25.308], [8.33, 4.062, 23.838], [3.418, 5.364, 19.699], [1.159, 9.159, 21.73], [6.528, 3.71, 19.554], [-0.152, 9.104, 17.748], [1.925, 6.594, 13.518], [3.839, 9.744, 12.377], [4.551, 10.07, 19.857], [-0.729, 1.332, 20.222], [10.372, 6.102, 12.789], [1.29, 6.64, 20.875], [1.472, 4.03, 21.734], [1.694, 0.349, 13.304], [4.561, 10.407, 15.24], [5.304, 8.581, 14.563], [8.472, 0.77, 14.003], [7.438, 8.905, 14.697], [6.14, 5.129, 16.322], [0.921, 6.072, 15.374], [1.79, 3.065, 19.462], [-0.514, 4.593, 15.986], [1.352, 2.27, 17.577], [5.524, 2.764, 15.252], [8.487, 1.533, 15.842], [3.097, 8.044, 14.987], [2.44, 10.195, 15.076], [4.808, 5.007, 18.289], [8.036, 3.572, 15.48], [3.707, 5.422, 14.204], [-0.016, 7.629, 11.241], [7.517, 6.527, 16.813], [6.495, 6.083, 18.65], [3.728, 6.05, 17.225], [6.319, 4.695, 13.674], [4.829, 5.521, 12.79], [1.076, 8.933, 16.312], [4.456, 3.277, 17.818], [8.704, 6.098, 15.467], [8.73, 5.133, 17.713]]}, "run_times": ["melt and quench of 2 cells with the learned potential PET-MAD, 64 runs (180 atoms): 2,372 to 5,645 s each on 4 vCPUs (AMD EPYC, Intel Xeon).", "r²SCAN relaxation, 128 runs (180 atoms): 135 to 1,018 s each on 16 vCPUs (AMD EPYC, Intel Xeon).", "HSE06 single point, 4 runs (180 atoms): 771 to 895 s each on 16 vCPUs (AMD EPYC)."]}